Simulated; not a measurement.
{"formula": "MgSiO3", "space_group": "P2_1/c", "property": "orbital make-up of the electronic states", "method": {"name": "r²SCAN, with Löwdin's projections of the states", "program": "our DFT code", "known_error": "In our tests on 61 crystals, our DFT code and VASP agreed within 0.05 eV on a centre and 1 point on a share nine times in ten, but another choice of orbitals often changes a share by 10 to 60% of itself, and typically moves a centre by 0.1 eV, or by 0.3 for an early metal's d and 0.7 for a metal's p."}, "notes": ["Our DFT code projects the states on free atoms' orbitals, made orthogonal by Löwdin's method, and our own script averages over energy, so counts and shares are approximate.", "A shell's centre is the mean energy of the middle 80% of its filled states, over all its element's atoms, and its marks are the means around their 10% and 90% points. Its count includes its share of the bonds, so a formally empty shell has one too.", "What a shell has below the lowest energy that is counted, as in the 2s bands of N, O and F, is left out, so its count can be short.", "Energies are from the valence-band top, and states are counted down to −12 eV. A shell may have gaps between its marks, so its centre is a mean and needn't be a level. Weight in a distant band can pull a mark far out, and the centre too.", "The shares of the highest filled and the lowest empty state are means over any states that are degenerate with them. Those within 0.3 eV can differ, since a flatter band nearby can outweigh that state.", "The remaining notes are on the crystal's structure and ground state.", "The gap in r²SCAN is typically 20 to 30% too narrow, by our tests."], "caution": "Some of these results are doubtful; see the notes after them.", "structure": {"cell": {"a": 9.375, "b": 8.81, "c": 5.166, "beta": 103.28}, "sites": [["Mg", "4e", 0.2441, 0.0127, 0.4574], ["Mg", "4e", 0.2489, 0.6536, 0.4652], ["Si", "4e", 0.0536, 0.1629, 0.825], ["Si", "4e", 0.4567, 0.159, 0.2527], ["O", "4e", 0.1057, 0.193, 0.1542], ["O", "4e", 0.1239, 0.6604, 0.7474], ["O", "4e", 0.1344, 0.0176, 0.7447], ["O", "4e", 0.3665, 0.6604, 0.1797], ["O", "4e", 0.3769, 0.5009, 0.6979], ["O", "4e", 0.3938, 0.2185, 0.5114]], "relaxed_in": "r²SCAN", "starting_structure": "a measured one from the Crystallography Open Database"}, "values": {"filled_shells": {"Si 3p": {"electrons_per_atom": 0.9, "centre_eV": -4.45, "lower_mark_eV": -6.8, "upper_mark_eV": -1.9}, "O 2p": {"electrons_per_atom": 5.3, "centre_eV": -2.65, "lower_mark_eV": -5.8, "upper_mark_eV": -0.7}}, "shares_within_0.3_eV_of_the_valence_band_top_percent": {"O 2p": 97, "Si 3p": 1, "the rest": 2}, "shares_within_0.3_eV_of_the_conduction_band_bottom_percent": {"O 2p": 3, "Si 3p": 2, "the rest": 95}, "shares_of_the_highest_filled_state_percent": {"O 2p": 98, "the rest": 1}, "shares_of_the_lowest_empty_state_percent": {"Si 3p": 1, "O 2p": 1, "the rest": 98}}, "ground_state": {"method": "r²SCAN", "program": "our DFT code", "energy_above_hull_meV_per_atom": 0, "magnetic_order": "none"}, "notes_on_the_results": {"notes": ["The rest of the states lies in shells that aren't named, such as most elements' outer s, or in no orbital, as between the atoms. At the conduction-band bottom it is so large that the named shells are a poor description. Most metals' empty p shells aren't projected on, so their neighbours' counts and shares take in part of that weight."]}, "run_times": {"this_property": ["Our DFT code, r²SCAN single point with density of states (40 atoms, 45 k-points, 462-point k-mesh for the density of states): 98 s on 16 vCPUs (AMD EPYC)."]}}